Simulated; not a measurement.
{"formula": "Cu2MgF6", "space_group": "Pnnm", "property": "infrared spectrum", "method": {"name": "r²SCAN, from the harmonic vibrations at Γ and the Born charges, with those charges from Berry phases, and with the electronic permittivity in HSE06", "program": "dft", "known_error": "In our tests of r²SCAN on 200 measured infrared and Raman lines of 41 crystals, half of the frequencies were within 1.6% and nine in ten within 7%, soft ones worst, but no intensity was compared with a measurement; none of those tests was on a magnet."}, "notes": ["In our tests HSE06's electronic permittivity was 5% below the measured one in MnO, and 7 to 25% below PBEsol+U's in four oxides.", "By symmetry, the optical modes are 6Ag + 6B1g + 6B2g + 6B3g, seen in Raman spectra alone; 5B1u + 8B2u + 8B3u, seen in infrared spectra alone; and 6Au, seen in neither.", "Only a few kinds of bond are examined in naming a mode's motion, so it may also stretch others.", "The lines are at their harmonic, transverse frequencies. Stability away from Γ wasn't calculated. Intensities are areas, averaged over directions and for a mole of the formula as it's written. A relative one has the largest as 100, and is null where symmetry forbids the line. Brackets give the direction of the field that is absorbed. Only the main shares of the kinetic energy are given.", "The remaining notes are on the crystal's structure and ground state.", "r²SCAN can choose the wrong magnetic order, or give one to a crystal that really has none."], "caution": "Some of these results are doubtful; see the notes after them.", "structure": {"cell": {"a": 4.578, "b": 5.567, "c": 8.366}, "sites": [["Cu", "4e", 0, 0, 0.181], ["Mg", "2c", 0, 0.5, 0], ["F", "4g", 0.1855, 0.1673, 0], ["F", "8h", 0.2487, 0.1403, 0.3335]], "relaxed_in": "r²SCAN", "starting_structure": "a calculated one from the Alexandria database"}, "values": {"infrared_active_lines": 21, "strongest_line_cm-1": 382, "its_intensity_km_per_mol": 345, "total_intensity_km_per_mol": 2083, "highest_polar_longitudinal_frequency_cm-1": 629, "lines": [{"frequency_cm-1": 71, "symmetry": "B3g", "relative_intensity": null, "raman_active": true, "kinetic_energy": "F 57%, Cu 43%"}, {"frequency_cm-1": 108, "symmetry": "B2u (∥ b)", "relative_intensity": 0, "raman_active": false, "kinetic_energy": "Cu 46%, F 32%, Mg 23%"}, {"frequency_cm-1": 111, "symmetry": "B3u (∥ a)", "relative_intensity": 7, "raman_active": false, "kinetic_energy": "Cu 64%, F 22%"}, {"frequency_cm-1": 113, "symmetry": "Au", "relative_intensity": null, "raman_active": false, "kinetic_energy": "Cu 55%, F 39%"}, {"frequency_cm-1": 119, "symmetry": "B2g", "relative_intensity": null, "raman_active": true, "kinetic_energy": "Cu 78%, F 22%"}, {"frequency_cm-1": 129, "symmetry": "B3g", "relative_intensity": null, "raman_active": true, "kinetic_energy": "Cu 57%, F 43%"}, {"frequency_cm-1": 138, "symmetry": "B2u (∥ b)", "relative_intensity": 16, "raman_active": false, "kinetic_energy": "F 63%, Cu 33%"}, {"frequency_cm-1": 144, "symmetry": "B3u (∥ a)", "relative_intensity": 7, "raman_active": false, "kinetic_energy": "F 81%, Cu 18%"}, {"frequency_cm-1": 146, "symmetry": "B2g", "relative_intensity": null, "raman_active": true, "kinetic_energy": "F 95%"}, {"frequency_cm-1": 156, "symmetry": "B2g", "relative_intensity": null, "raman_active": true, "kinetic_energy": "Cu 67%, F 33%"}, {"frequency_cm-1": 157, "symmetry": "B3g", "relative_intensity": null, "raman_active": true, "kinetic_energy": "Cu 56%, F 44%"}, {"frequency_cm-1": 180, "symmetry": "B3u (∥ a)", "relative_intensity": 21, "raman_active": false, "kinetic_energy": "F 69%, Cu 21%"}, {"frequency_cm-1": 197, "symmetry": "B1g", "relative_intensity": null, "raman_active": true, "kinetic_energy": "Cu 54%, F 46%"}, {"frequency_cm-1": 207, "symmetry": "Ag", "relative_intensity": null, "raman_active": true, "kinetic_energy": "F 75%, Cu 25%"}, {"frequency_cm-1": 208, "symmetry": "Au", "relative_intensity": null, "raman_active": false, "kinetic_energy": "F 84%"}, {"frequency_cm-1": 209, "symmetry": "B2u (∥ b)", "relative_intensity": 25, "raman_active": false, "kinetic_energy": "F 75%, Cu 19%"}, {"frequency_cm-1": 218, "symmetry": "Au", "relative_intensity": null, "raman_active": false, "kinetic_energy": "F 82%"}, {"frequency_cm-1": 228, "symmetry": "B3u (∥ a)", "relative_intensity": 4, "raman_active": false, "kinetic_energy": "F 50%, Mg 42%"}, {"frequency_cm-1": 230, "symmetry": "B2u (∥ b)", "relative_intensity": 0, "raman_active": false, "kinetic_energy": "F 64%, Mg 24%"}, {"frequency_cm-1": 232, "symmetry": "B1u (∥ c)", "relative_intensity": 23, "raman_active": false, "kinetic_energy": "F 89%"}, {"frequency_cm-1": 241, "symmetry": "B2g", "relative_intensity": null, "raman_active": true, "kinetic_energy": "F 68%, Cu 32%"}, {"frequency_cm-1": 247, "symmetry": "B1u (∥ c)", "relative_intensity": 0, "raman_active": false, "kinetic_energy": "F 79%"}, {"frequency_cm-1": 248, "symmetry": "Ag", "relative_intensity": null, "raman_active": true, "kinetic_energy": "F 57%, Cu 43%"}, {"frequency_cm-1": 257, "symmetry": "B1g", "relative_intensity": null, "raman_active": true, "kinetic_energy": "F 96%"}, {"frequency_cm-1": 262, "symmetry": "B2g", "relative_intensity": null, "raman_active": true, "kinetic_energy": "F 99%", "motion": "stretches Cu–F"}, {"frequency_cm-1": 266, "symmetry": "Ag", "relative_intensity": null, "raman_active": true, "kinetic_energy": "F 92%"}, {"frequency_cm-1": 276, "symmetry": "B3g", "relative_intensity": null, "raman_active": true, "kinetic_energy": "F 83%, Cu 17%"}, {"frequency_cm-1": 280, "symmetry": "Ag", "relative_intensity": null, "raman_active": true, "kinetic_energy": "F 95%"}, {"frequency_cm-1": 286, "symmetry": "B1g", "relative_intensity": null, "raman_active": true, "kinetic_energy": "F 100%"}, {"frequency_cm-1": 309, "symmetry": "B1g", "relative_intensity": null, "raman_active": true, "kinetic_energy": "F 83%, Cu 17%"}, {"frequency_cm-1": 319, "symmetry": "B3g", "relative_intensity": null, "raman_active": true, "kinetic_energy": "F 97%", "motion": "stretches Cu–F"}, {"frequency_cm-1": 322, "symmetry": "B3u (∥ a)", "relative_intensity": 3, "raman_active": false, "kinetic_energy": "F 77%, Mg 19%", "motion": "stretches Cu–F"}, {"frequency_cm-1": 325, "symmetry": "B2u (∥ b)", "relative_intensity": 6, "raman_active": false, "kinetic_energy": "F 82%"}, {"frequency_cm-1": 332, "symmetry": "Au", "relative_intensity": null, "raman_active": false, "kinetic_energy": "F 63%, Mg 36%"}, {"frequency_cm-1": 359, "symmetry": "B3u (∥ a)", "relative_intensity": 39, "raman_active": false, "kinetic_energy": "F 55%, Mg 45%", "motion": "stretches Mg–F"}, {"frequency_cm-1": 373, "symmetry": "B2u (∥ b)", "relative_intensity": 43, "raman_active": false, "kinetic_energy": "Mg 58%, F 39%", "motion": "stretches Mg–F"}, {"frequency_cm-1": 382, "symmetry": "B1u (∥ c)", "relative_intensity": 100, "raman_active": false, "kinetic_energy": "F 72%, Cu 27%", "motion": "stretches Cu–F"}, {"frequency_cm-1": 389, "symmetry": "B1u (∥ c)", "relative_intensity": 40, "raman_active": false, "kinetic_energy": "Mg 64%, F 31%", "motion": "stretches Mg–F"}, {"frequency_cm-1": 404, "symmetry": "B2u (∥ b)", "relative_intensity": 76, "raman_active": false, "kinetic_energy": "Mg 55%, F 27%, Cu 19%", "motion": "stretches Mg–F"}, {"frequency_cm-1": 423, "symmetry": "Ag", "relative_intensity": null, "raman_active": true, "kinetic_energy": "F 92%", "motion": "stretches Cu–F"}, {"frequency_cm-1": 428, "symmetry": "B1g", "relative_intensity": null, "raman_active": true, "kinetic_energy": "F 93%", "motion": "stretches Cu–F"}, {"frequency_cm-1": 445, "symmetry": "B3u (∥ a)", "relative_intensity": 1, "raman_active": false, "kinetic_energy": "Mg 52%, F 28%, Cu 20%", "motion": "stretches Mg–F"}, {"frequency_cm-1": 452, "symmetry": "B3g", "relative_intensity": null, "raman_active": true, "kinetic_energy": "F 77%, Cu 23%", "motion": "stretches Cu–F"}, {"frequency_cm-1": 472, "symmetry": "Au", "relative_intensity": null, "raman_active": false, "kinetic_energy": "F 68%, Cu 27%", "motion": "stretches Cu–F"}, {"frequency_cm-1": 480, "symmetry": "B2g", "relative_intensity": null, "raman_active": true, "kinetic_energy": "F 82%, Cu 18%", "motion": "stretches Cu–F"}, {"frequency_cm-1": 495, "symmetry": "B3u (∥ a)", "relative_intensity": 99, "raman_active": false, "kinetic_energy": "F 76%, Cu 15%", "motion": "stretches Cu–F and Mg–F"}, {"frequency_cm-1": 500, "symmetry": "B2u (∥ b)", "relative_intensity": 8, "raman_active": false, "kinetic_energy": "F 76%", "motion": "stretches Cu–F and Mg–F"}, {"frequency_cm-1": 518, "symmetry": "Ag", "relative_intensity": null, "raman_active": true, "kinetic_energy": "F 88%", "motion": "stretches Cu–F"}, {"frequency_cm-1": 535, "symmetry": "B1u (∥ c)", "relative_intensity": 85, "raman_active": false, "kinetic_energy": "F 85%", "motion": "stretches Cu–F and Mg–F"}, {"frequency_cm-1": 540, "symmetry": "Au", "relative_intensity": null, "raman_active": false, "kinetic_energy": "F 63%, Mg 37%", "motion": "stretches Mg–F"}, {"frequency_cm-1": 577, "symmetry": "B1g", "relative_intensity": null, "raman_active": true, "kinetic_energy": "F 82%, Cu 18%", "motion": "stretches Cu–F"}]}, "ground_state": {"method": "r²SCAN", "program": "dft", "energy_above_hull_meV_per_atom": 51, "magnetic_order": "antiferromagnetic"}, "notes_on_the_results": {"notes": ["The second strongest line, at 495 cm⁻¹, is 99% as strong as the strongest, so a small error could make them change places.", "The Born charges, as means over directions and each element's atoms, are 2.05 for Cu, 2.14 for Mg and −1.04 for F. A line's dipole needn't follow from the mean Born charges, since their principal values run from −1.58 to −0.65 for F.", "The remaining notes are on the crystal's structure and ground state.", "Without a U, the gap in r²SCAN of a compound with moments on an open d shell can be several times too narrow."]}, "run_times": {"this_property": ["r²SCAN finite-difference Γ-point phonons with their ground state (18 atoms, 108 k-points, spin-polarised): 11 min on 16 vCPUs (Intel Xeon).", "r²SCAN single point with Berry-phase polarisation, 16 runs (18 atoms, 280 k-points, spin-polarised): 22 s to 2.7 min each on 16 vCPUs, summing to 16 min.", "HSE06 single point (18 atoms, 36 k-points, spin-polarised): 1.7 min on 16 vCPUs (Intel Xeon).", "HSE06 DFPT permittivity and Born charges with their ground state (18 atoms, 36 k-points, further k-points of its own for the field's response, spin-polarised): 6.9 min on 32 vCPUs (Intel Xeon).", "Together these used 11 vCPU-hours."]}}